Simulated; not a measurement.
{"step": "CH2CHCH2* → CH2CHCH* + H*", "face": "CoSi(100)", "about": "Part of a network of reactions for the thermal atomic layer deposition of CoSi on itself. The slab was cut from the crystal at rev-vdW-DF2's lattice (a = 4.419 Å), and is 7.5 Å thick, with its lowest 50% of atoms held and Co and Si outermost. In rev-vdW-DF2 it had the lowest surface energy, by only 1 to 3%, of 29 endings of 6 low-index faces that aren't polar, each in its smallest cell, at chemical potentials midway between those of the film's equilibria with its two neighbouring solids. In rev-vdW-DF2's tests of this slab with Cl, CO and an adatom, a finer k-mesh than the energies' moved an energy of adsorption by up to 0.008 eV (0.5%), a wider cell (where the site was the same) by 0.005 eV (0.3%), and more held layers by 0.01 eV (0.7%), where the percentages are of those energies' mean size. The clean slab has no moment in rev-vdW-DF2, but r²SCAN+rVV10 has a magnetic state that is 20 meV an atom lower, which isn't used.", "method": "Plane-wave PAW DFT in our DFT code. rev-vdW-DF2 made the structures and vibrations, from starts that learned potentials proposed, and r²SCAN+rVV10, optB88-vdW and RPBE are single points on those structures. optB88-vdW is close kin to rev-vdW-DF2, so their agreement shows little, and RPBE has no dispersion, so it binds large fragments too weakly. A star marks what is adsorbed. Each fragment is alone in its cell on a clean face, where a film that grows is crowded and rough. Energies are electronic, with no zero-point energy unless they say so. The slab is Co48Si48, with its lowest 48 atoms held, in a cell of 1.17 nm² by 25 Å, with a dipole correction. Its k-mesh is 2×2 shifted for structures and 3×3 for energies, which are extrapolated from a Gaussian smearing of 0.2 eV. Each energy had a search for lower electronic states. rev-vdW-DF2's also tested for a magnet, and the other methods have spin only where it found one. Wavenumbers are with the slab held still, so by the reduced mass the stretch of a bond to one of its atoms is too low, by up to about half where that atom is much the lighter. Reactants and products are each at their lowest found, and apart, from runs that aren't among those timed here. Atoms count as bonded within 1.22 times the sum of their covalent radii plus 0.1 Å, and hollows of different stacking aren't told apart.", "search": "The learned potential PET-MAD began 18 scans and 40 guesses with the bonds half made, and refined the lowest, which it also tried at 24 other places. Another learned potential climbed from 32 copies of the lowest tops. DFT tried 4 of the lowest paths, and a lower one may exist. Moves between sites and conformers are taken to be faster than the step. One calculator jumped between all these structures, which is the likely cause of any warning on its trajectory's energy.", "known_errors": ["Against 15 barriers of small molecules on Ru, Rh, Ir and NiAl, derived from measurements (three are those of functionals that match molecular beams, one of them RPBE), the mean absolute error was 0.41 eV (46% of the mean size) in rev-vdW-DF2, 0.50 (55%) in r²SCAN+rVV10, 0.35 (39%) in optB88-vdW and 0.16 (18%) in RPBE. On average rev-vdW-DF2 put the 7 from the gas 0.56 eV (77%) too low, the 5 splittings on the surface 0.29 eV (31%) too low and the 3 recombinations 0.28 eV (22%) too high. In rev-vdW-DF2, 29 differences between them of over 0.2 eV (0.87 on average) were 58% off, and 86% had the right sign. So rev-vdW-DF2 missed our pass mark (0.2 eV and 25%, with differences under 50% off and 85% right in sign). RPBE met it. Trends between faces are barely tested. No measured case had a halogen, a precursor or a large ligand, or was on Mo or a silicide.", "A random 162 steps were searched again on PET-MAD alone, about three times as hard and from another seed. In rev-vdW-DF2 its top was over 0.1 eV lower (about 14% of a typical barrier) in 24, and that much higher in 11. Only 10 of the lower ones were converged saddles that lead to the products, and those were at most 0.5 eV lower.", "As a test of the program alone, VASP made r²SCAN+rVV10 single points on the same structures for 1099 steps of smaller fragments without spin. Its barriers differed from our DFT code's by a mean 0.004 eV (0.6% of their mean size), and by at most 0.03."], "outcome": "The top is a saddle that was converged on DFT's forces, with a negative curvature along its mode. DFT relaxations from its two sides gave the structures before and after it. Those could stop at 0.05 eV/Å, so either may be a shelf and no true minimum.", "top_above_the_reactants_eV": {"rev-vdW-DF2": 1.27, "r²SCAN+rVV10": 1.38, "optB88-vdW": 1.29, "RPBE": 1.33, "range": "0.11 eV, 8% of their mean size (0.11 eV without RPBE)"}, "reaction_energy_eV": {"rev-vdW-DF2": 0.49, "r²SCAN+rVV10": 0.47, "optB88-vdW": 0.54, "RPBE": 0.59, "range": "0.12 eV, 23% of their mean size (0.07 eV without RPBE)", "signs": "agree"}, "rates": {"about": "By transition-state theory, at kT/h over the highest in free energy of the top and the two sides, with no tunnelling, diffusion or count of equivalent paths. Where two fragments meet, a constant is per site, and is to be multiplied by both coverages. The adsorbate's atoms vibrate harmonically on a rigid slab, with imaginary modes and those under 50 cm⁻¹ raised to that, which understates the entropy of what is loosely bound.", "°C": [200, 300, 400], "forward": {"rev-vdW-DF2_zero_point_change_to_the_top_eV": -0.2, "rev-vdW-DF2_prefactor_over_the_top_at_300_°C_per_s": "3.4e+13", "log10_rate_constant_per_s": {"rev-vdW-DF2": [2.0, 4.1, 5.6], "r²SCAN+rVV10": [0.8, 3.2, 4.8], "optB88-vdW": [1.8, 4.0, 5.5], "RPBE": [1.4, 3.6, 5.2], "range": [1.2, 0.9, 0.8], "range_without_RPBE": [1.2, 0.9, 0.8]}}, "backward": {"rev-vdW-DF2_zero_point_change_to_the_top_eV": -0.08, "rev-vdW-DF2_prefactor_over_the_top_at_300_°C_per_s": "6.2e+13", "log10_rate_constant_per_s": {"rev-vdW-DF2": [6.3, 7.7, 8.7], "r²SCAN+rVV10": [4.8, 6.5, 7.7], "optB88-vdW": [6.6, 8.0, 8.9], "RPBE": [6.6, 8.0, 8.9], "range": [1.8, 1.5, 1.2], "range_without_RPBE": [1.8, 1.5, 1.2]}}}, "in_rev-vdW-DF2": {"apart": {"CH2CHCH2*": "C to 1 Si; C to 1 Co (×2)", "CH2CHCH*": "C to 1 Co and 1 Si; C to 1 Co (×2)", "H*": "H to 1 Co and 1 Si"}, "along_the_path": {"before": {"eV_against_the_top_on_the_structures_mesh": -0.45, "parting_C6–H8_Å": 1.16, "bonded": "C to 1 Co and 1 Si; H to 1 Co"}, "top": {"eV_against_the_top_on_the_structures_mesh": 0.0, "parting_C6–H8_Å": 1.84, "bonded": "C to 1 Co and 1 Si; H to 1 Co"}, "after": {"eV_against_the_top_on_the_structures_mesh": -0.11, "parting_C6–H8_Å": 2.29, "bonded": "C to 1 Co; C to 1 Co and 1 Si; H to 1 Co and 1 Si"}}, "at_the_top": {"bonds_to_the_slab_Å": {"C6–Si(s)": [1.96], "C6–Co(s)": [2.03], "H8–Co(s)": [1.5]}, "own_bonds_Å": {"C1–H2": 1.09, "C1–H3": 1.09, "C1–C4": 1.39, "C4–H5": 1.1, "C4–C6": 1.44, "C6–H7": 1.1}, "bader_charge_e": -0.78, "bader_charges_e": {"C1": -0.16, "H2": 0.03, "H3": 0.04, "C4": -0.0, "H5": 0.03, "C6": -0.68, "H7": 0.05, "H8": -0.09}, "work_function_eV": {"clean": 4.79, "with_it": 4.48}, "d_band_centre_of_the_bonded_atoms_when_clean_eV": -1.05, "largest_move_of_a_slab_atom_Å": 0.24, "wavenumbers_cm-1": "443i 107 122 158 199 234 349 490 563 686 738 858 913 967 1048 1192 1248 1377 1478 1913 2969 2992 3011 3101", "structure_Å": "C1 0.00 0.00 2.09; H2 -0.65 -0.58 2.74; H3 0.91 -0.50 1.75; C4 0.03 1.37 2.27; H5 -0.71 1.79 2.97; C6 0.84 2.38 1.62; H7 1.06 3.22 2.28; H8 2.56 1.75 1.51; Si(s) -0.02 3.21 0.07; Co(s) 2.16 2.07 0.11"}}, "run_times": ["a search for a fragment's poses with the learned potential PET-MAD (104 atoms): 792 s on 16 vCPUs (AMD EPYC).", "a search for a step's saddles with the learned potential PET-MAD (104 atoms): 1,168 s on 16 vCPUs (AMD EPYC).", "rev-vdW-DF2 search for a saddle and its ends in our DFT code, with the learned potential PET-MAD choosing the steps, 2 runs (104 atoms): 648 to 918 s each on 16 vCPUs (AMD EPYC).", "rev-vdW-DF2 relaxation of a slab in our DFT code (96 atoms): 26 s on 16 vCPUs (AMD EPYC).", "rev-vdW-DF2 single point on a slab in our DFT code, with a search for lower electronic states, 3 runs (96 to 104 atoms): 18 to 598 s each on 16 vCPUs (AMD EPYC).", "r²SCAN+rVV10 single point on a slab in our DFT code, with a search for lower electronic states, 2 runs (96 to 104 atoms): 173 to 200 s each on 16 vCPUs (AMD EPYC).", "optB88-vdW single point on a slab in our DFT code, with a search for lower electronic states, 2 runs (96 to 104 atoms): 42 to 85 s each on 16 vCPUs (AMD EPYC).", "RPBE single point on a slab in our DFT code, with a search for lower electronic states, 2 runs (96 to 104 atoms): 36 to 62 s each on 16 vCPUs (AMD EPYC).", "searches for saddles and their ends with a learned potential, and not DFT (104 atoms): 29 s on one shared H100.", "rev-vdW-DF2 force constants of an adsorbate by finite differences in our DFT code, 2 runs (104 atoms): 619 to 658 s each on 16 vCPUs (AMD EPYC)."]}